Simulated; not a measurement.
{"formula": "ScHfPd4Si2", "space_group": "Amm2", "property": "electric field gradients and quadrupole couplings", "method": {"name": "r²SCAN", "program": "our DFT code", "known_error": "In our tests on 74 crystals, 83 quadrupole couplings of various elements lay typically 10% from the measured ones, and within 25% four times in five, though small ones can be far off."}, "notes": ["The gradients are for atoms at rest. Vzz is the tensor's principal value of largest size. A coupling is the size of eQVzz/h, for the isotope's tabulated quadrupole moment Q (Stone, IAEA, INDC(NDS)-0833, 2021). A site's number counts its element's sites in the structure's order.", "Spin–orbit coupling is left out, which can move the gradients at and beside Hf. In our tests it moved some heavy elements' by next to nothing, and Bi's in Bi₂Se₃ by over half."], "caution": "Some of these results are doubtful; see the notes after them.", "structure": {"cell": {"a": 6.981, "b": 3.733, "c": 9.72}, "sites": [["Sc", "2a", 0, 0, 0], ["Hf", "2b", 0.5, 0, 0.1053], ["Pd", "4c", 0.1992, 0, 0.6927], ["Pd", "4c", 0.3029, 0, 0.4125], ["Si", "2a", 0, 0, 0.2845], ["Si", "2b", 0.5, 0, 0.8211]], "relaxed_in": "r²SCAN", "starting_structure": "a calculated one from the Open Quantum Materials Database"}, "values": {"sites": {"Sc": {"Vzz_1e21_V_per_m2": -1.27, "asymmetry": 0.19, "Vzz_axis": "along b", "isotope": "45Sc", "quadrupole_coupling_size_MHz": 6.76, "highest_NQR_line_MHz": 1.44}, "Hf": {"Vzz_1e21_V_per_m2": -7.45, "asymmetry": 0.59, "isotope": "177Hf", "quadrupole_coupling_size_MHz": 607, "highest_NQR_line_MHz": 125}, "Pd1": {"Vzz_1e21_V_per_m2": 4.98, "asymmetry": 0.76, "isotope": "105Pd", "quadrupole_coupling_size_MHz": 79.5, "highest_NQR_line_MHz": 21.9}, "Pd2": {"Vzz_1e21_V_per_m2": 4.49, "asymmetry": 0.42, "isotope": "105Pd", "quadrupole_coupling_size_MHz": 71.6, "highest_NQR_line_MHz": 20.8}, "Si1": {"Vzz_1e21_V_per_m2": -0.54, "asymmetry": 0.04}, "Si2": {"Vzz_1e21_V_per_m2": 0.57, "asymmetry": 0.7}}}, "ground_state": {"method": "r²SCAN", "program": "our DFT code", "energy_above_hull_meV_per_atom": 44, "magnetic_order": "none"}, "notes_on_the_results": {"notes": ["The gradient at Pd1 and Pd2 is what is left of large parts that cancel. In our repeats of gradients over 0.3 × 10²¹ V/m² that passed our other checks, our DFT code's and VASP's sizes differed by over a quarter at 3 of 36 sites of Pd and 12 of 55 of Pt.", "At Hf, Pd1, Pd2, Si1 and Si2, a coarser mesh of k-points may change the gradient by up to a quarter, or by 0.04 × 10²¹ V/m² where it is small."]}, "run_times": {"this_property": ["Our DFT code, r²SCAN single point with electric field gradients, 2 runs (8 atoms): 24 s (1,470 k-points) and 45 s (3,240 k-points) on 16 vCPUs (AMD EPYC)."]}}